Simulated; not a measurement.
{"formula": "SrTe", "space_group": "P6_3/mmc", "property": "spin–orbit splittings at the band edges", "method": {"name": "r²SCAN with spin–orbit coupling", "program": "dft", "known_error": "In our tests on 11 semiconductors with no atom heavier than tellurium, r²SCAN's split-off energies were typically 5% under the measured ones (in Carrier and Wei, arXiv:cond-mat/0403409), while its gaps are usually too narrow, and its spin splittings have had only one test against measurement (Sakano et al., arXiv:1205.3005)."}, "notes": ["The bands, and so the gap, were made self-consistent with spin–orbit coupling, with no atom moved.", "The crystal has an inversion, which with time reversal keeps every level twofold, so no band's spins are split.", "The remaining notes are on the crystal's structure and ground state.", "The gap in r²SCAN+rVV10 is typically 20 to 30% too narrow, by our tests.", "With spin–orbit coupling a gap in r²SCAN+rVV10 is usually too narrow, so it needn't be nearer the real one than the gap without."], "caution": "Some of these results are doubtful; see the notes after them.", "structure": {"cell": {"a": 4.632, "c": 8.071}, "sites": [["Sr", "2a", 0, 0, 0], ["Te", "2c", "1/3", "2/3", 0.25]], "relaxed_in": "r²SCAN+rVV10", "starting_structure": "a calculated one from the Alexandria database"}, "values": {"r²SCAN_gap_without_the_coupling_eV": 2.27, "r²SCAN_gap_with_the_coupling_eV": 1.99, "valence_top_at": "Γ", "conduction_bottom_at": "M", "valence_spin_splitting_meV": 0, "valence_spin_splitting_coefficient_α_eV_Å": 0, "conduction_spin_splitting_meV": 0, "conduction_spin_splitting_coefficient_α_eV_Å": 0}, "measured": ["Measured on SrTe (Fm-3m): smallest direct gap 3.6 eV (optical spectroscopy)."], "ground_state": {"method": "r²SCAN+rVV10", "program": "dft", "energy_above_hull_meV_per_atom": 66, "magnetic_order": "none"}, "notes_on_the_results": {"notes": ["Without the coupling, the valence edge at Γ has three levels within 341 meV. With it, the second pair of levels there lies 201 meV lower than the first, and the third 996 meV lower. The closest fit to one threefold level has a split-off energy of 845 meV. That doesn't count as a value, since levels so far apart may be unrelated, and fit by chance.", "Without the coupling, the conduction edge isn't a threefold level that lies clear of the other bands, so it gets no split-off energy.", "The remaining notes are on the crystal's structure and ground state.", "The crystal lies 66 meV per atom above another structure of this formula, one from the Materials Project in space group Fm-3m."]}, "run_times": {"this_property": ["r²SCAN single point, 2 runs (4 atoms): 4 s (75 k-points) and 8 s (320 k-points) on 4 vCPUs (Intel Xeon).", "r²SCAN single point with band energies, 2 runs (4 atoms, 75 k-points): 5 s (bands at 18 k-points) and 10 s (bands at 56 k-points) on 4 vCPUs (Intel Xeon).", "r²SCAN+SOC single point with band energies (4 atoms, 75 k-points, with a search for the band edges over many further k-points): 5 s on 16 vCPUs (Intel Xeon).", "Together these used 3.1 vCPU-minutes."]}}